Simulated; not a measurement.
{"series": "Guests making the same hops into vacancies of amorphous TiSi, in which only the guest changes", "guest": "Ta", "host": "amorphous TiSi", "what": "One Ta atom on a site of Ti, hopping into a vacancy of that site's element beside it. A real glass needn't diffuse by vacancies, which can close up, above all when it's warm.", "method": "Plane-wave PAW DFT in our DFT code, in neutral cells at the host's own lattice, with a Gaussian smearing of 0.1 eV and no vibrational terms. r²SCAN relaxed the atoms to about 0.025 eV/Å, and ran climbing-image elastic bands to 0.06, at the one k-point (¼, ¼, ¼) and without the program's default test that a top has only one unstable direction. Its energies are single points with a search for lower electronic states, on a shifted 2×2×2 mesh, with a smooth cutoff centred on 510 eV, and are extrapolated to no smearing. PBEsol and RPBE have the same structures, scaled to the host's volume in that functional, with no relaxation or search of their own, so a very low barrier can come out negative. They start from r²SCAN's state, or for a foreign guest from V to Ni afresh, with a moment on it.", "search": "The learned potential PET-MAD-S 1.6 tried 24 random vacancies, each with up to three of its nearest like atoms. 23 stayed open at both ends of a hop with a barrier, and each took its easiest such hop. r²SCAN ran 12 of them for the host's own atom, and these are among those that it confirmed. So they aren't a fair sample of all its sites, and probably favour that atom over a guest. A guest starts from that atom's band. The potential also relaxed three bowed paths for it, and r²SCAN ran the lowest that went another way, if that was about as low. Other neighbours' hops, and the vacancy's way back round the guest, weren't tried.", "definitions": "The substitution energy is that of exchanging a host atom for the guest, with both elements as reservoirs. It and the binding count from any lower state to which the host relaxed once its atom was put back (host_settled_by_eV). A vacancy's formation energy is against its own element too. The binding is positive where the guest makes the vacancy cheaper to form. The barrier is the path's top over its start. The activation over the host's own atom is the guest's barrier, less that atom's on the same hop and less the binding. An element's reference is its crystal, relaxed in each functional: body-centred cubic Ta; hexagonal close-packed Ti. A rate is (kT/h) exp(−barrier/kT), with that prefactor assumed, for a guest that is already at the start. It ignores the hop back, and so is no rate of diffusion. Neighbours lie within 0.45 Å of the sum of the two covalent radii. Charges and volumes are Bader's, and are null where the program warned of unstable basins at or beside the guest, and for Be, whose charges proved erratic. Moments are Hirshfeld's, and in a host that is otherwise no magnet a small one on the cell alone may be an artefact. atoms_near lists those within 3.6 Å of the guest, by their x, y and z from it in Å. band is at the one k-point, and gives each image's distance of the guest from its start in Å, and its energy in eV. Of the other bands, an unfinished one was usually stopped as too high, so its top is no saddle, and one to no well ends under 0.05 eV below its top. band's_warnings are the program's own codes. estimated_change_at_a_relaxed_volume_eV comes from the pressures and the bulk modulus, and isn't included in any value.", "lab_check": "This sort of host hasn't been checked. In metallic glasses, changes between guests in the main method's mean activation over the host's own atom missed those in measured activation energies of diffusion by 105% of their size.", "known_errors": "Sites differ, and one guest's barriers in one host scatter by a median 60% of their mean. A missed path leaves a barrier too high. Twice as many bowed paths from another seed moved 48 barriers by a mean of 0.000 eV (0.0% of their mean size). Going from the one k-point to the mesh moved 1309 barriers of voids and vacancies by a mean of 0.05 eV (5% of their mean size), and a 3×3×3 mesh then moved 16 voids' barriers by a mean of 0.02 eV (1% of their mean size). VASP's r²SCAN, on the same structures, differed from 23 barriers by a mean of 0.005 eV (0.5% of their mean size). The test of a top's order left 13 voids' barriers unchanged, 12 of them in metallic glasses. Three more, in trial cells of nitrides, gave no comparison, as the repeat found a lower start. No larger cell was tried.", "the_host": {"cells": "3 periodic cells with no surface, chosen from four or five for a low energy and no strong Bragg peak, though so small a cell can be partly ordered or demixed. Learned potentials quenched them from the melt (NEP89, under 1 GPa, at about 2, 10 and 30 K/ps). The learned PET-MAD-S 1.6 annealed each briefly and kept whichever of 450 or more local disturbances, swaps of unlike atoms among them, lowered it, and r²SCAN relaxed it to about zero stress. Such a glass can still settle further, and a deposited film can be more porous, less pure or crystalline.", "atoms_in_a_cell": {"Si": 54, "Ti": 54}, "in_r²SCAN_without_spin": {"density_g_cm3": 4.21, "one_cell's_rough_bulk_modulus_GPa": 140, "states_at_the_Fermi_level_per_eV_and_atom": 0.58, "mean_Bader_charges_e": {"Si": -1.16, "Ti": 1.16}}}, "over_the_hops": {"on_Ti_sites": {"substitution_energy_eV": {"count": 4, "mean": {"r²SCAN": 0.51, "PBEsol": 0.5, "RPBE": 0.48}, "r²SCAN's_range": [0.37, 0.62], "r²SCAN's_standard_error": 0.06, "methods'_agreement_beyond_0.05_eV": {"on_each_member's_sign": {"agree": 4, "disagree": 0}, "on_each_pair's_order": {"agree": 5, "disagree": 0, "too_close_to_tell": 1}}}, "binding_to_the_vacancy_eV": {"count": 4, "mean": {"r²SCAN": 0.01, "PBEsol": 0.0, "RPBE": 0.0}, "r²SCAN's_range": [-0.04, 0.04], "r²SCAN's_standard_error": 0.02, "methods'_agreement_beyond_0.05_eV": {"on_each_member's_sign": {"agree": 0, "disagree": 0, "too_close_to_tell": 4}, "on_each_pair's_order": {"agree": 2, "disagree": 0, "too_close_to_tell": 4}}}, "barrier_eV": {"count": 4, "mean": {"r²SCAN": 1.23, "PBEsol": 1.18, "RPBE": 1.12}, "r²SCAN's_range": [0.82, 1.52], "r²SCAN's_standard_error": 0.15, "methods'_agreement_beyond_0.05_eV": {"on_each_member's_sign": {"agree": 4, "disagree": 0}, "on_each_pair's_order": {"agree": 4, "disagree": 0, "too_close_to_tell": 2}}}, "activation_over_the_host's_own_atom_eV": {"count": 4, "mean": {"r²SCAN": 0.31, "PBEsol": 0.29, "RPBE": 0.29}, "r²SCAN's_range": [0.14, 0.55], "r²SCAN's_standard_error": 0.1, "methods'_agreement_beyond_0.05_eV": {"on_each_member's_sign": {"agree": 4, "disagree": 0}, "on_each_pair's_order": {"agree": 5, "disagree": 0, "too_close_to_tell": 1}}}}}, "hops": [{"hop": 1, "cell": 1, "between_sites_of": "Ti", "barrier_eV": {"r²SCAN": 1.3, "PBEsol": 1.3, "RPBE": 1.17}, "end_over_start_eV": {"r²SCAN": -0.57, "PBEsol": -0.51, "RPBE": -0.54}, "substitution_energy_eV": {"r²SCAN": 0.37, "PBEsol": 0.37, "RPBE": 0.36}, "binding_to_the_vacancy_eV": {"r²SCAN": -0.04, "PBEsol": -0.04, "RPBE": -0.05}, "activation_over_the_host's_own_atom_eV": {"r²SCAN": 0.55, "PBEsol": 0.51, "RPBE": 0.51}, "barrier_of_the_host's_own_atom_eV": {"r²SCAN": 0.79, "PBEsol": 0.83, "RPBE": 0.7}, "vacancy's_formation_energy_with_no_guest_eV": {"r²SCAN": 2.57, "PBEsol": 2.69, "RPBE": 2.38}, "log10_of_the_hop's_rate_per_s": {"100 °C": {"r²SCAN": -4.7, "PBEsol": -4.7, "RPBE": -2.9, "spread": 1.8}, "400 °C": {"r²SCAN": 3.4, "PBEsol": 3.4, "RPBE": 4.4, "spread": 1.0}}, "in_r²SCAN": {"with_no_vacancy": {"distance_from_the_site_Å": 0.0, "neighbours": {"Si": {"count": 7, "shortest_Å": 2.63, "mean_Å": 2.81}, "Ti": {"count": 7, "shortest_Å": 2.83, "mean_Å": 3.01}}, "charge_e": 0.47, "volume_Å³": 17.2, "moment_μB": 0.0}, "at_the_start": {"neighbours": {"Si": {"count": 7, "shortest_Å": 2.63, "mean_Å": 2.82}, "Ti": {"count": 6, "shortest_Å": 2.83, "mean_Å": 3.01}}, "charge_e": 0.58, "volume_Å³": 17.4, "moment_μB": 0.0, "atoms_near": "Si -0.98 1.46 1.96; Si 2.16 1.47 -0.83; Si 1.96 -1.51 1.24; Si 0.45 -2.73 -0.37; Si -1.67 -2.01 1.00; Ti -1.38 -1.65 -1.84; Ti 1.69 1.33 1.85; Si -1.55 2.43 -0.38; Ti 0.05 1.73 -2.33; Ti -0.15 -0.89 2.86; Ti -2.89 0.33 0.73; Si -2.39 0.66 -1.80; Si 0.48 -0.52 -3.30; Ti 0.72 3.40 0.25"}, "at_the_top": {"neighbours": {"Si": {"count": 5, "shortest_Å": 2.52, "mean_Å": 2.7}, "Ti": {"count": 6, "shortest_Å": 2.88, "mean_Å": 3.25}}, "charge_e": 0.65, "volume_Å³": 19.5, "moment_μB": 0.0, "atoms_near": "Si 1.34 2.13 -0.21; Si 0.94 -1.28 2.07; Si -0.77 -2.48 0.39; Si -0.60 -0.11 -2.60; Ti -2.40 -1.17 -1.09; Ti -1.01 2.19 -1.64; Ti 0.80 1.66 2.41; Si 1.70 -2.56 -0.03; Ti 0.54 -2.35 -2.27; Si -1.76 1.88 2.42"}, "moving_most_across_the_top": "the guest", "at_the_end": {"neighbours": {"Si": {"count": 7, "shortest_Å": 2.56, "mean_Å": 2.77}, "Ti": {"count": 7, "shortest_Å": 2.84, "mean_Å": 3.19}}, "charge_e": 0.83, "volume_Å³": 17.0, "moment_μB": 0.0}, "jump_Å": 3.06, "neighbours_left_behind": 8, "other_atoms_that_moved_over_1_Å": [], "band": [[0.0, 0.0], [0.4, 0.39], [1.3, 1.31], [1.9, 0.8], [2.4, 0.14], [2.7, -0.19], [2.9, -0.45], [3.1, -0.55]], "moved_with_spin": false, "rise_in_the_cell's_pressure_from_start_to_top_GPa": 0.19, "estimated_change_at_a_relaxed_volume_eV": {"barrier": 0.0}}}, {"hop": 2, "cell": 1, "between_sites_of": "Ti", "barrier_eV": {"r²SCAN": 0.82, "PBEsol": 0.58, "RPBE": 0.7}, "end_over_start_eV": {"r²SCAN": -0.04, "PBEsol": 0.07, "RPBE": 0.01}, "substitution_energy_eV": {"r²SCAN": 0.62, "PBEsol": 0.62, "RPBE": 0.58}, "binding_to_the_vacancy_eV": {"r²SCAN": -0.01, "PBEsol": -0.02, "RPBE": -0.02}, "activation_over_the_host's_own_atom_eV": {"r²SCAN": 0.14, "PBEsol": 0.12, "RPBE": 0.14}, "barrier_of_the_host's_own_atom_eV": {"PBEsol": 0.48, "RPBE": 0.59}, "vacancy's_formation_energy_with_no_guest_eV": {"r²SCAN": 2.22, "PBEsol": 2.21, "RPBE": 2.04}, "log10_of_the_hop's_rate_per_s": {"100 °C": {"r²SCAN": 1.8, "PBEsol": 5.0, "RPBE": 3.4, "spread": 3.2}, "400 °C": {"r²SCAN": 7.0, "PBEsol": 8.8, "RPBE": 7.9, "spread": 1.8}}, "in_r²SCAN": {"with_no_vacancy": {"distance_from_the_site_Å": 0.0, "neighbours": {"Si": {"count": 8, "shortest_Å": 2.53, "mean_Å": 2.68}, "Ti": {"count": 8, "shortest_Å": 2.92, "mean_Å": 3.31}}, "charge_e": 0.81, "volume_Å³": 15.3, "moment_μB": 0.0}, "at_the_start": {"neighbours": {"Si": {"count": 8, "shortest_Å": 2.49, "mean_Å": 2.67}, "Ti": {"count": 7, "shortest_Å": 2.99, "mean_Å": 3.33}}, "charge_e": 0.86, "volume_Å³": 15.4, "moment_μB": 0.0, "atoms_near": "Si -0.99 -2.17 0.71; Si -1.01 1.09 2.06; Si 1.56 -0.22 -2.04; Si -2.39 1.02 0.12; Si -0.75 -0.66 -2.41; Si 2.04 1.84 -0.14; Si 1.44 -2.14 1.31; Si 0.24 2.17 -1.94; Ti -0.61 2.91 0.29; Ti 1.22 -2.65 -1.17; Ti -0.04 -0.99 3.08; Ti -2.91 -1.14 -1.09; Ti 1.37 1.84 2.44; Ti -2.18 1.61 -2.37"}, "at_the_top": {"neighbours": {"Si": {"count": 9, "shortest_Å": 2.49, "mean_Å": 2.83}, "Ti": {"count": 5, "shortest_Å": 2.98, "mean_Å": 3.24}}, "charge_e": 0.82, "volume_Å³": 16.3, "moment_μB": 0.0, "atoms_near": "Si -0.34 -2.25 1.00; Si 0.31 2.45 -0.45; Si -0.58 0.07 -2.52; Si 0.76 -0.20 2.55; Si 2.35 0.74 -1.25; Ti -0.74 -2.43 -1.56; Ti -0.39 2.17 2.12; Si 2.84 -0.87 0.77; Si 1.71 -2.48 -0.77; Si -2.57 1.14 1.35; Si -2.73 -1.54 0.15; Ti 2.41 1.70 1.31; Ti -1.73 -0.80 2.72; Ti 1.55 -1.18 -3.02"}, "moving_most_across_the_top": "the guest", "at_the_end": {"neighbours": {"Si": {"count": 7, "shortest_Å": 2.54, "mean_Å": 2.68}, "Ti": {"count": 7, "shortest_Å": 2.84, "mean_Å": 3.28}}, "charge_e": 0.75, "volume_Å³": 16.4, "moment_μB": 0.0}, "jump_Å": 3.01, "neighbours_left_behind": 10, "other_atoms_that_moved_over_1_Å": [], "band": [[0.0, 0.0], [0.3, 0.19], [1.1, 0.37], [1.5, 0.17], [1.5, 0.42], [1.5, 0.54], [1.9], [2.5, 0.43], [2.7, 0.26], [2.9, -0.01], [3.0, -0.08]], "moved_with_spin": false, "rise_in_the_cell's_pressure_from_start_to_top_GPa": -0.44, "estimated_change_at_a_relaxed_volume_eV": {"barrier": -0.03}}}, {"hop": 3, "cell": 2, "between_sites_of": "Ti", "barrier_eV": {"r²SCAN": 1.52, "PBEsol": 1.43, "RPBE": 1.37}, "end_over_start_eV": {"r²SCAN": 0.27, "PBEsol": 0.3, "RPBE": 0.28}, "substitution_energy_eV": {"r²SCAN": 0.44, "PBEsol": 0.45, "RPBE": 0.43}, "binding_to_the_vacancy_eV": {"r²SCAN": 0.04, "PBEsol": 0.05, "RPBE": 0.04}, "activation_over_the_host's_own_atom_eV": {"r²SCAN": 0.39, "PBEsol": 0.33, "RPBE": 0.33}, "barrier_of_the_host's_own_atom_eV": {"r²SCAN": 1.09, "PBEsol": 1.05, "RPBE": 1.0}, "vacancy's_formation_energy_with_no_guest_eV": {"r²SCAN": 1.97, "PBEsol": 2.03, "RPBE": 1.84}, "log10_of_the_hop's_rate_per_s": {"100 °C": {"r²SCAN": -7.6, "PBEsol": -6.4, "RPBE": -5.6, "spread": 2.0}, "400 °C": {"r²SCAN": 1.8, "PBEsol": 2.4, "RPBE": 2.9, "spread": 1.1}}, "in_r²SCAN": {"with_no_vacancy": {"distance_from_the_site_Å": 0.0, "neighbours": {"Si": {"count": 6, "shortest_Å": 2.54, "mean_Å": 2.75}, "Ti": {"count": 8, "shortest_Å": 2.83, "mean_Å": 3.04}}, "charge_e": 0.5, "volume_Å³": 17.4, "moment_μB": 0.0}, "at_the_start": {"neighbours": {"Si": {"count": 6, "shortest_Å": 2.55, "mean_Å": 2.7}, "Ti": {"count": 7, "shortest_Å": 2.88, "mean_Å": 3.1}}, "charge_e": 0.72, "volume_Å³": 17.2, "moment_μB": 0.0, "atoms_near": "Si 2.14 0.13 -1.38; Si -1.25 -1.52 -1.77; Si -2.03 1.71 0.39; Si -1.16 1.70 -1.79; Si 2.33 1.27 0.70; Si -1.33 -0.96 2.35; Ti -2.80 -0.68 0.06; Ti 1.02 0.17 2.69; Ti 0.25 2.82 1.14; Ti 0.22 0.16 -3.13; Ti 1.25 -2.15 -1.98; Ti 2.83 -1.34 0.70; Ti 1.27 2.65 -1.67; Si -1.11 1.62 2.94"}, "at_the_top": {"neighbours": {"Si": {"count": 6, "shortest_Å": 2.56, "mean_Å": 2.74}, "Ti": {"count": 6, "shortest_Å": 2.85, "mean_Å": 3.15}}, "charge_e": 0.64, "volume_Å³": 18.2, "moment_μB": 0.0, "atoms_near": "Si 1.59 -2.01 0.04; Si -1.16 0.11 -2.32; Si -1.37 0.69 2.13; Si -0.92 -2.63 0.16; Si 1.59 -0.75 2.22; Ti -2.65 0.94 -0.43; Ti 1.38 -0.62 -2.41; Ti 1.08 1.71 2.21; Ti 2.99 0.21 0.31; Si 1.94 1.66 -1.63; Ti -0.91 -2.60 -2.29"}, "moving_most_across_the_top": "the guest", "at_the_end": {"neighbours": {"Si": {"count": 7, "shortest_Å": 2.54, "mean_Å": 2.68}, "Ti": {"count": 7, "shortest_Å": 2.84, "mean_Å": 3.4}}, "charge_e": 0.79, "volume_Å³": 17.0, "moment_μB": 0.0}, "jump_Å": 2.87, "neighbours_left_behind": 8, "other_atoms_that_moved_over_1_Å": [], "band": [[0.0, 0.0], [0.8, 0.96], [1.6, 1.5], [2.2, 1.12], [2.8, 0.53], [2.9, 0.43], [2.9, 0.17]], "moved_with_spin": false, "rise_in_the_cell's_pressure_from_start_to_top_GPa": 0.16, "estimated_change_at_a_relaxed_volume_eV": {"barrier": 0.01}}}, {"hop": 4, "cell": 3, "between_sites_of": "Ti", "barrier_eV": {"r²SCAN": 1.28, "PBEsol": 1.41, "RPBE": 1.23}, "end_over_start_eV": {"r²SCAN": -0.07, "PBEsol": 0.05, "RPBE": -0.06}, "substitution_energy_eV": {"r²SCAN": 0.61, "PBEsol": 0.56, "RPBE": 0.57}, "binding_to_the_vacancy_eV": {"r²SCAN": 0.04, "PBEsol": 0.01, "RPBE": 0.02}, "activation_over_the_host's_own_atom_eV": {"r²SCAN": 0.16, "PBEsol": 0.21, "RPBE": 0.18}, "barrier_of_the_host's_own_atom_eV": {"r²SCAN": 1.08, "PBEsol": 1.18, "RPBE": 1.02}, "vacancy's_formation_energy_with_no_guest_eV": {"r²SCAN": 2.47, "PBEsol": 2.56, "RPBE": 2.29}, "log10_of_the_hop's_rate_per_s": {"100 °C": {"r²SCAN": -4.4, "PBEsol": -6.1, "RPBE": -3.7, "spread": 2.4}, "400 °C": {"r²SCAN": 3.6, "PBEsol": 2.6, "RPBE": 4.0, "spread": 1.4}}, "in_r²SCAN": {"with_no_vacancy": {"distance_from_the_site_Å": 0.0, "neighbours": {"Si": {"count": 8, "shortest_Å": 2.67, "mean_Å": 2.82}, "Ti": {"count": 7, "shortest_Å": 2.9, "mean_Å": 3.32}}, "charge_e": 0.78, "volume_Å³": 17.3, "moment_μB": 0.0}, "at_the_start": {"neighbours": {"Si": {"count": 8, "shortest_Å": 2.65, "mean_Å": 2.77}, "Ti": {"count": 7, "shortest_Å": 3.09, "mean_Å": 3.42}}, "charge_e": 0.9, "volume_Å³": 17.1, "moment_μB": 0.0, "atoms_near": "Si 0.50 2.43 -0.92; Si -1.76 -0.55 -1.91; Si 1.93 1.67 0.86; Si -1.35 -2.35 -0.51; Si 1.87 -1.35 -1.52; Si 0.20 -1.13 2.59; Si 0.28 0.15 -2.82; Si -2.68 1.28 0.05; Ti -1.86 0.48 2.42; Ti 0.95 -2.93 0.51; Ti 3.17 -0.46 0.61; Ti 2.64 1.15 -1.94"}, "at_the_top": {"neighbours": {"Si": {"count": 6, "shortest_Å": 2.57, "mean_Å": 2.75}, "Ti": {"count": 6, "shortest_Å": 2.97, "mean_Å": 3.29}}, "charge_e": 0.79, "volume_Å³": 18.7, "moment_μB": 0.0, "atoms_near": "Si 2.33 -0.50 0.95; Si -2.44 -0.88 -0.07; Si 1.46 0.79 -2.08; Si -0.17 2.63 0.76; Si -2.16 1.71 -0.19; Ti -1.45 0.29 -2.57; Ti 2.21 2.00 0.13; Si 0.50 -1.67 -2.63; Ti -0.26 2.66 -1.79; Ti -1.63 -1.60 2.43; Si -1.05 0.78 3.12; Si -1.42 -2.63 -1.76; Ti 1.04 -0.69 3.35"}, "moving_most_across_the_top": "the guest", "at_the_end": {"neighbours": {"Si": {"count": 6, "shortest_Å": 2.56, "mean_Å": 2.6}, "Ti": {"count": 7, "shortest_Å": 3.02, "mean_Å": 3.22}}, "charge_e": 0.85, "volume_Å³": 17.0, "moment_μB": 0.0}, "jump_Å": 2.87, "neighbours_left_behind": 9, "other_atoms_that_moved_over_1_Å": [], "band": [[0.0, 0.0], [0.3, 0.4], [0.7, 0.99], [1.1, 1.07], [1.6, 0.84], [1.6, 0.99], [1.8, 1.18], [2.1, 1.24], [2.6, 0.75], [2.8, 0.01], [2.9, -0.09]], "moved_with_spin": false, "rise_in_the_cell's_pressure_from_start_to_top_GPa": 0.64, "estimated_change_at_a_relaxed_volume_eV": {"barrier": 0.01}}}], "run_times": ["r²SCAN relaxations and elastic bands in our DFT code, for a hop into a vacancy, 4 runs (107 atoms): 23 to 32 s each on one H200.", "searches for lower electronic states, and single points in r²SCAN, PBEsol and RPBE, in our DFT code, 6 runs (107 to 108 atoms): 31 to 106 s each on one H200.", "a search for paths on the learned potential PET-MAD-S 1.6, 4 runs (107 atoms): 825 to 942 s each on 4 vCPUs (AMD EPYC).", "r²SCAN relaxations and elastic bands in our DFT code, for a hop into a vacancy, 4 runs (107 atoms): 21 to 29 s each on one H100.", "searches for lower electronic states, and single points in r²SCAN, PBEsol and RPBE, in our DFT code, 9 runs (107 to 108 atoms): 34 to 121 s each on one H100.", "r²SCAN relaxations in our DFT code, of a guest on the host's site, 4 runs (108 atoms): 173 to 207 s each on 8 vCPUs (Intel Xeon).", "r²SCAN relaxation of an element's crystal in our DFT code, 2 runs (1 to 2 atoms): 11 to 12 s each on 8 vCPUs (AMD EPYC).", "PBEsol relaxation of an element's crystal in our DFT code, 2 runs (1 to 2 atoms): 8 s each on 8 vCPUs (AMD EPYC).", "RPBE relaxation of an element's crystal in our DFT code, 2 runs (1 to 2 atoms): 8 to 9 s each on 8 vCPUs (AMD EPYC)."]}